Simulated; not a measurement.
{"series": "Permittivity and gap: perovskite CaTiO₃ with 1 K for Ca in 8 formula units, made neutral, with its cations in a quasi-random order, stress-free", "what_changes": "what makes it neutral", "about": "These values are gathered from the members' own records, and the series may have further members that aren't given here. A pair of members is compared in the methods that have both. The methods disagree on it if two put it in opposite orders, each by more than any stated margin, and it's otherwise too close to tell if one is within that margin. Signs are counted likewise. A percentage is null where the mean size is within the margin. Agreement between methods doesn't show that they're right.", "quantities": [{"quantity": "1000 over the mean static permittivity", "methods_and_checks": ["DFT in VASP at 0 K, in small ordered cells, from structures that the learned potential PET-MAD proposed. Each functional has its own relaxations. A ferroelectric cell's permittivity is that of one frozen domain. So a dopant or strain that makes it more polar can lower it here, and yet raise it at room temperature, by bringing the Curie point nearer. No such permittivity has a check against measurements. Of the checks against measurements that bear on such cells, r²SCAN+rVV10 passed 2 and missed 3, as the members' records say. It missed the check of changes with doping and alloying. A doped cell is one arrangement in one shape of cell, either of which can decide the sign of a change. Undoped CaTiO₃'s permittivity in r²SCAN+rVV10 is about 290 to 590 along its axes, against a measured 170 at room temperature (quoted by Železný and others)."], "members": [{"member": "1 Nb for Ti", "note": "By formal charges, its ions' shifts give a polarisation in µC/cm² of 12.9 in r²SCAN+rVV10, 14 in PBEsol and 9.1 in the LDA. Its own record lists a doubt.", "r²SCAN+rVV10": 5.6, "PBEsol": 5.8, "LDA": 3.9}, {"member": "1 Ta for Ti", "note": "Its own record lists a doubt.", "r²SCAN+rVV10": 5.7, "PBEsol": 6.0}]}, {"quantity": "the permittivity between fields of ±1 MV/cm along the most polarisable axis", "methods_and_checks": ["DFT in VASP at 0 K, in small ordered cells, from structures that the learned potential PET-MAD proposed. Each functional has its own relaxations. Of the checks against measurements that bear on such cells, r²SCAN+rVV10 passed none and missed 1, as the members' records say. A doped cell is one arrangement in one shape of cell, either of which can decide the sign of a change."], "members": [{"member": "1 Nb for Ti", "note": "Its own record lists a doubt.", "r²SCAN+rVV10": 174.0, "PBEsol": 184.0, "LDA": 144.0}, {"member": "1 Ta for Ti", "note": "Its own record lists a doubt.", "r²SCAN+rVV10": 165.0, "PBEsol": 176.0}]}, {"quantity": "the gap, in eV", "methods_and_checks": ["DFT in VASP at 0 K, in small ordered cells, from structures that the learned potential PET-MAD proposed. Each functional has its own relaxations, but for the hybrids and any G₀W₀, which are on the r²SCAN+rVV10 structures. Of the checks against measurements that bear on such cells, HSE06 passed 1 and missed none, as the members' records say. A doped cell is one arrangement in one shape of cell, either of which can decide the sign of a change."], "members": [{"member": "1 Nb for Ti", "note": "Its own record lists a doubt.", "r²SCAN+rVV10": 2.7, "PBEsol": 2.35, "LDA": 2.3, "HSE06": 3.84, "dielectric-dependent hybrid": 3.79}, {"member": "1 Ta for Ti", "note": "Its own record lists a doubt.", "r²SCAN+rVV10": 2.72, "PBEsol": 2.37, "LDA": 2.33, "HSE06": 3.88, "dielectric-dependent hybrid": 3.85}], "agreement": {"margin": 0.02, "all methods": {"on_each_member's_sign": {"agree": 2, "disagree": 0}, "on_each_pair's_order": {"agree": 0, "disagree": 0, "too_close_to_tell": 1}}, "PBEsol against r²SCAN+rVV10": {"on_each_member's_sign": {"agree": 2, "disagree": 0}, "on_each_pair's_order": {"agree": 0, "disagree": 0, "too_close_to_tell": 1}, "mean_difference": -0.35, "mean_absolute_difference_as_percent_of_the_mean_size": 12.9, "mean_absolute_difference_in_changes_between_members_as_percent_of_their_mean_size": 0.0}, "LDA against r²SCAN+rVV10": {"on_each_member's_sign": {"agree": 2, "disagree": 0}, "on_each_pair's_order": {"agree": 0, "disagree": 0, "too_close_to_tell": 1}, "mean_difference": -0.395, "mean_absolute_difference_as_percent_of_the_mean_size": 14.6, "mean_absolute_difference_in_changes_between_members_as_percent_of_their_mean_size": 50.0}, "HSE06 against r²SCAN+rVV10": {"on_each_member's_sign": {"agree": 2, "disagree": 0}, "on_each_pair's_order": {"agree": 0, "disagree": 0, "too_close_to_tell": 1}, "mean_difference": 1.15, "mean_absolute_difference_as_percent_of_the_mean_size": 42.4, "mean_absolute_difference_in_changes_between_members_as_percent_of_their_mean_size": 100.0}, "dielectric-dependent hybrid against r²SCAN+rVV10": {"on_each_member's_sign": {"agree": 2, "disagree": 0}, "on_each_pair's_order": {"agree": 0, "disagree": 0, "too_close_to_tell": 1}, "mean_difference": 1.11, "mean_absolute_difference_as_percent_of_the_mean_size": 41.0, "mean_absolute_difference_in_changes_between_members_as_percent_of_their_mean_size": 200.0}}}]}